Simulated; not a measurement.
{"formula": "CaMgP2Se6", "space_group": "R3", "property": "one free layer's structure and bands, and the energy to peel it off the crystal", "method": {"name": "r²SCAN+rVV10, with HSE06 for the gap that is marked so", "program": "dft", "known_error": "In our tests its exfoliation energies lay within the wide scatter of measurements for three crystals and 35% under the one measurement for a fourth, the gaps of 11 monolayers were on average a fifth narrower than tunnelling spectra give on a substrate (which itself narrows them), and the ionisation energies of three dichalcogenides were within 0.15 eV of the usual values on a substrate, so that with the narrow gaps their affinities came out 0.4 to 0.6 eV too large, while wide-gap BN's ionisation energy was 1.5 eV too small. Those tests were all without HSE06."}, "notes": ["The layer's values leave out spin–orbit coupling.", "The shortest contact between the crystal's layers is Se–Se.", "The layer was relaxed with about 14 Å of vacuum between its images, keeping its symmetry, and wasn't tested for distortions or unstable vibrations. Its cell is converged to about 0.3% by its stress, with any steps made between relaxations in fixed cells.", "The space group and the ground state are the bulk crystal's, as are the sizes of the errors in the later notes, though their warnings about the method hold for the layer too.", "The remaining notes are on the crystal's structure and ground state.", "The gap in r²SCAN+rVV10 is typically 20 to 30% too narrow, by our tests."], "caution": "Some of these results are doubtful; see the notes after them.", "values": {"exfoliation_energy_meV_per_Å2": 14.5, "exfoliation_energy_meV_per_atom": 54, "layer_band_gap_eV": 2.5, "layer_gap_is_direct": true, "layer_valence_top_at": "K", "layer_conduction_bottom_at": "K", "layer_band_gap_hse06_eV": 3.1, "layer_ionisation_energy_eV": 6.51, "layer_electron_affinity_eV": 4.01, "layer_magnetic_order": "none", "layer_thickness_between_outermost_nuclei_Å": 3.52, "layer_strain_when_freed_percent": 0.0, "layer_spacing_in_the_crystal_Å": 6.78, "shortest_contact_between_layers_Å": 3.86}, "structure": {"free_layer": {"layer_group_in_its_standard_setting": "p312", "cell": {"a": 6.579, "b": 6.579, "gamma": 120.0}, "columns": ["element", "x", "y", "height_Å"], "atoms": [["Ca", 0.0, 0.0, 0.0], ["Mg", 0.3333, 0.6667, 0.0], ["P", 0.6667, 0.3333, -1.119], ["P", 0.6667, 0.3333, 1.119], ["Se", 0.3626, 0.3618, -1.758], ["Se", 0.6382, 0.0008, -1.758], ["Se", 0.9992, 0.6374, -1.758], ["Se", 0.3626, 0.0008, 1.758], ["Se", 0.6382, 0.6374, 1.758], ["Se", 0.9992, 0.3618, 1.758]], "relaxed_in": "r²SCAN+rVV10"}, "bulk_crystal": {"cell": {"a": 6.579, "c": 20.338}, "sites": [["Ca", "3a", 0, 0, 0], ["Mg", "3a", 0, 0, 0.3408], ["P", "3a", 0, 0, 0.615], ["P", "3a", 0, 0, 0.7251], ["Se", "9b", 0.0044, 0.6327, 0.9175], ["Se", "9b", 0.0228, 0.3397, 0.4236]], "relaxed_in": "r²SCAN+rVV10", "starting_structure": "a calculated one from the Materials Project"}}, "ground_state": {"method": "r²SCAN+rVV10", "program": "dft", "energy_above_hull_meV_per_atom": 28, "magnetic_order": "none"}, "notes_on_the_results": {"notes": ["Where the edges lie is less sure than the gap, since other valleys may come close.", "In HSE06, by the DFT code, at the same positions and without spin–orbit coupling, the layer's gap is 3.10 eV, direct or nearly so. The crystal's gap in HSE06 is 3.08 eV."]}, "run_times": {"this_property": ["r²SCAN+rVV10 single point, 10 runs (10 atoms): from 10 s to 18 s (both of those: 4×4×4 k-mesh) on 4 vCPUs (AMD EPYC), summing to 2.3 min.", "r²SCAN+rVV10 relaxation in a fixed cell (10 atoms, 16 k-points, cell with vacuum, 6 steps): 9 s on 16 vCPUs (AMD EPYC).", "r²SCAN+rVV10 single point with band energies, 2 runs (10 atoms, 16 k-points, cell with vacuum): 24 s (bands at 15 k-points) and 26 s (bands at 18 k-points) on 4 vCPUs (AMD EPYC).", "HSE06 single point with band energies (10 atoms, 32 k-points, bands at 2 k-points, cell with vacuum): 57 s on 32 vCPUs (AMD EPYC).", "HSE06 single point with band energies (10 atoms, 50 k-points, bands at 3 k-points): 33 s on 16 vCPUs (AMD EPYC).", "Together these used 54 vCPU-minutes."]}}